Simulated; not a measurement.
{"formula": "HfCoRhPt", "space_group": "Pmmm", "property": "plasma frequency and Fermi velocity", "method": {"name": "r²SCAN", "program": "The DFT code and BoltzTraP2 26.3.1", "known_error": "In our tests on 28 metals, its plasma frequencies missed the measured ones by 13% in the median and were mostly too high, most of all in the magnets Fe and FeSn, at 1.7 and 2.6 times the measured."}, "notes": ["BoltzTraP2 interpolated the bands from 546 irreducible k-points. The sums over the Fermi surface are at 300 K, without spin–orbit coupling. The plasma frequency is Drude's, unscreened. All electrons are taken to have one mean free path λ, which isn't calculated. Correlations that make electrons heavier are left out.", "These are the figures of the magnetic order that is given, and can change much with that order.", "The remaining notes are on the crystal's structure and ground state.", "r²SCAN puts the magnetic metals Cr, Fe and Co too low in energy beside many of their compounds, so one that has been made can seem unstable, most of all where that element is among its competing phases.", "r²SCAN can give a metal moments that are too large, or that the real one lacks, and can choose the wrong order."], "structure": {"cell": {"a": 3.798, "b": 3.969, "c": 3.959}, "sites": [["Hf", "1a", 0, 0, 0], ["Co", "1g", 0, 0.5, 0.5], ["Rh", "1f", 0.5, 0.5, 0], ["Pt", "1d", 0.5, 0, 0.5]], "relaxed_in": "r²SCAN", "starting_structure": "a calculated one from the Alexandria database"}, "values": {"plasma_frequency_eV": 4.44, "rms_fermi_velocity_1e5_m_per_s": 5.5, "resistivity_times_mean_free_path_1e-16_ohm_m2": 14.8, "lowest_plasma_frequency_eV": 4.13, "highest_plasma_frequency_eV": 4.71, "resistivity_times_mean_free_path_along_best_axis_1e-16_ohm_m2": 13.7, "resistivity_times_mean_free_path_along_worst_axis_1e-16_ohm_m2": 17.1, "spin_polarisation_of_current_percent": -32}, "ground_state": {"method": "r²SCAN", "program": "dft", "energy_above_hull_meV_per_atom": 20, "magnetic_order": "ferromagnetic"}, "notes_on_the_results": {"notes": ["The plasma frequency is 4.71 eV along c, 4.47 along a and 4.13 along b, with a root mean square of 4.44.", "The resistivity times λ is 13.7 × 10⁻¹⁶ Ω m² along c, 14.1 along a and 17.1 along b, with a harmonic mean of 14.8.", "The mean plasma frequency is 2.59 eV for the majority spin and 3.61 eV for the minority spin, which add in squares. In these sums the two spins have 0.06 and 0.31 states per eV and atom, with root-mean-square velocities of 7.88 and 4.89 × 10⁵ m/s. With one relaxation time, the current's spin polarisation is 32%, in favour of the minority spin."]}, "run_times": {"this_property": ["r²SCAN single point with band energies, 3 runs (4 atoms, 3,456 k-points, spin-polarised): from 26 s (bands at 320 k-points) to 28 s (bands at 546 k-points) on 16 vCPUs (AMD EPYC), summing to 81 s.", "BoltzTraP2, band interpolation and Boltzmann transport, 2 runs (4 atoms, 10 bands): 19 s (219 irreducible k-points) and 20 s (546 irreducible k-points) on 4 vCPUs (AMD EPYC).", "Together these used 24 vCPU-minutes."]}}